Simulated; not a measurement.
{"formula": "Sc5HfAl3", "space_group": "P6_3/mcm", "property": "Bader charges", "method": {"name": "r²SCAN, with Bader's analysis of the density", "program": "our DFT code", "known_error": "In our tests on over 100 crystals, our DFT code's and VASP's mean charges of an element differed by 0.01 e in the median, and by about 0.3 e at most, in perchlorates, where our DFT code's match a calculation with all the electrons."}, "notes": ["Sites are numbered by element in the order of the structure's list, and are given only where an element's atoms differ by 0.05 e or more.", "A Bader charge is not an oxidation state: in a salt it's usually smaller, and in an alloy it also counts how the atoms share the space.", "Our own script averages the atoms' charges, and gives any maximum of the density on a bond between two like atoms of a non-metal or metalloid to those atoms.", "Electrons between the atoms, as in an electride, count as an atom's unless the density has a maximum there.", "The values leave out spin–orbit coupling."], "caution": "The crystal's structure or ground state is in some doubt; see the notes after the results.", "structure": {"cell": {"a": 8.438, "c": 6.108}, "sites": [["Sc", "4d", "1/3", "2/3", 0], ["Sc", "6g", 0.3336, 0, 0.25], ["Hf", "2b", 0, 0, 0], ["Al", "6g", 0.6699, 0, 0.25]], "relaxed_in": "r²SCAN", "starting_structure": "a calculated one from the Alexandria database"}, "values": {"mean_charges_e": {"Sc": 1.22, "Hf": 0.35, "Al": -2.16}, "charges_of_unlike_sites_e": {"Sc1": 1.19, "Sc2": 1.25}, "mean_basin_volumes_Å3": {"Sc": 13.6, "Hf": 22.0, "Al": 32.7}}, "ground_state": {"method": "r²SCAN", "program": "our DFT code", "energy_above_hull_meV_per_atom": 19, "magnetic_order": "ferrimagnetic", "kind_of_order_is_decided_in_this_method": false}, "notes_on_the_results": {"notes": ["The remaining notes are on the crystal's structure and ground state.", "The magnetic order is undecided, since the lowest states are too close to rank with confidence. DFT often gives a metal weak moments that the real one lacks, so this one's may not be real."]}, "run_times": {"this_property": ["Our DFT code, r²SCAN single point with Bader charges (18 atoms, 288 k-points, spin-polarised): 98 s on 16 vCPUs (AMD EPYC)."]}}